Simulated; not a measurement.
{"formula": "AgRu(SO4)2", "space_group": "C2/m", "property": "refractive index and optical absorption", "method": {"name": "r²SCAN by independent particles, moved to HSE06's gap, without excitons, local fields, phonons or spin–orbit coupling", "program": "dft", "known_error": "We have no test on magnets, and in our tests on 54 other crystals with direct gaps over 1.2 eV, it missed the refractive index measured below the gap by 3% on average."}, "notes": ["The onsets share the error of HSE06's gap. In our one test on a magnet of a 4d or 5d metal HSE06's gap was about 2 eV wider than the measured one, and in 44 magnetic insulators of 3d metals it missed by 0.7 eV on average.", "The remaining notes are on the crystal's structure and ground state.", "r²SCAN can choose the wrong magnetic order, or give one to a crystal that really has none."], "caution": "Some of these results are doubtful; see the notes after them.", "values": {"refractive_index_at_long_wavelengths": 1.87, "electronic_permittivity": 3.51, "refractive_index_at_589_nm": 1.94, "refractive_index_at_589_nm_by_polarisation": {"at 20° from a": 1.84, "at 19° from c": 1.96, "along b": 2.01}, "birefringence_at_long_wavelengths": 0.112, "birefringence_at_589_nm": 0.17, "abbe_number": null, "onset_of_direct_absorption_at_1_per_μm_eV": 2.76, "onset_above_band_gap_eV": 0.37, "onset_of_direct_absorption_at_10_per_μm_eV": 3.15, "direct_absorption_at_589_nm_per_μm": 0, "efficiency_of_an_ideal_solar_cell_0.5_μm_thick_by_direct_absorption_percent": 6.0}, "structure": {"cell": {"a": 8.05, "b": 5.175, "c": 7.312, "beta": 89.38}, "sites": [["Ag", "2a", 0, 0, 0], ["Ru", "2c", 0, 0, 0.5], ["S", "4i", 0.3619, 0, 0.2859], ["O", "4i", 0.252, 0, 0.4476], ["O", "4i", 0.2829, 0, 0.1099], ["O", "8j", 0.0248, 0.2666, 0.7026]], "relaxed_in": "r²SCAN", "starting_structure": "a calculated one, made by putting other elements into a structure from the Materials Project or the Crystallography Open Database and relaxing it with the learned potential PET-OMat"}, "ground_state": {"method": "r²SCAN", "program": "dft", "energy_above_hull_meV_per_atom": 0, "magnetic_order": "antiferromagnetic"}, "notes_on_the_results": {"notes": ["Every transition is moved up by 1.64 eV, which makes the least direct gap 2.40 eV, as in HSE06. That is also its band gap, to within 0.02 eV.", "The transition across r²SCAN's least direct gap is forbidden or nearly so: its Kane energy 2|p|²/m is under 0.01 eV. No transition at that point up to 3.0 eV higher has a mean Kane energy of 1 eV.", "Direct absorption that is under 1 per μm, but can still matter in a thick piece, begins at the least direct gap of 2.40 eV.", "Some polarisation reaches 1 per μm at 2.74 eV, and at 4.02 eV all of them do, a spread of 1.28 eV. The first polarisation lies at 15° from b and the last at 33° from a, 55° apart. In between, the strongest absorption falls back to 0.17 per μm, at 3.04 eV.", "Up to 9 eV, the mean ε₂, smoothed, has peaks of 1.5 at 3.4 eV, 0.65 at 4.1 eV, 2.2 at 5.1 eV and 2.3 at 7.0 eV.", "The mean index rises by 0.0723 from 656 to 486 nm, for an Abbe number of 13.0, which doesn't count, since the crystal absorbs at or near those wavelengths.", "Sunlight (AM1.5G) offers 7.7 mA/cm² above the band gap of 2.39 eV, of which a film 500 nm thick on a mirror, with no reflection at its front, absorbs 3.1. With only the radiative loss of a perfect absorber with that gap, a film's efficiency would be 6.0%. That is as uncertain as the absorption near the edge.", "The shift exceeds the gap that it corrects, so the strength of the absorption near the edge is uncertain. Where that absorption is strong, the index is uncertain too, even at long wavelengths. In a magnet one shift for all transitions is crude, and those within an ion's own shell, which colour many such crystals, are missing. Its magnetic order, with its orbitals, has less symmetry than the given structure, and so adds to any difference between polarisations. Domains, or warmth, would average that part out.", "The remaining notes are on the crystal's structure and ground state.", "Without a U, the gap in r²SCAN of a compound with moments on an open d shell can be several times too narrow.", "The ground state leaves out spin–orbit coupling, which is strong on Ru, and can change or remove the moments, and with them the order and any gap."]}, "run_times": {"this_property": ["HSE06 single point with band energies (24 atoms, 30 k-points, bands at 6 k-points, spin-polarised): 73 s on 16 vCPUs (AMD EPYC).", "r²SCAN single point with independent-particle optics, 2 runs (24 atoms, 144 k-points, spin-polarised): 46 s (1 k-point for the optics, 41 empty bands) and 17 min (78 empty bands) on 16 vCPUs (AMD EPYC).", "Together these used 5.2 vCPU-hours."]}}